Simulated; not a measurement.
{"formula": "Rb4Pa3PuSe8", "space_group": "R-3m", "property": "electric field gradients and quadrupole couplings", "method": {"name": "r²SCAN+rVV10", "program": "dft", "known_error": "In our tests on 74 crystals, none a known magnet or with a U, 83 quadrupole couplings lay typically 10% from the measured ones, but small ones can be far off, and in four salts with nearly degenerate d orbitals Fe's Mössbauer splittings were mostly 1.6 to 3 times too large."}, "notes": ["The gradients are for atoms at rest. Vzz is the tensor's principal value of largest size. A coupling is the size of eQVzz/h, for the isotope's tabulated quadrupole moment Q (Stone, IAEA, INDC(NDS)-0833, 2021). A site's number counts its element's sites in the structure's order.", "Spin–orbit coupling is left out, which can move the gradients at and beside Pa and Pu. In our tests it moved some heavy elements' by next to nothing, and Bi's in Bi₂Se₃ by over half.", "The remaining notes are on the crystal's structure and ground state.", "Few compounds of Pa have been made, so a missing competing phase is likelier than usual.", "A partly filled 5f shell has several states in r²SCAN, and a calculation can end in one that is up to 0.1 eV per atom above the lowest, with another gap and another ranking of the magnetic orders.", "The ground state's moments on protactinium and plutonium are the spins alone, without the orbital moments that spin–orbit coupling brings. The real moments on protactinium and plutonium, and their order, may be quite different, or they may vanish.", "r²SCAN puts the filled 5f levels of protactinium and plutonium too high and the empty ones too low, which can close a gap.", "r²SCAN+rVV10 can give a metal moments that are too large, or that the real one lacks, and can choose the wrong order."], "caution": "Some of these results are doubtful; see the notes after them.", "structure": {"cell": {"a": 8.447, "c": 24.051}, "sites": [["Rb", "3a", 0, 0, 0], ["Rb", "9e", 0.5, 0, 0], ["Pa", "9d", 0.5, 0, 0.5], ["Pu", "3b", 0, 0, 0.5], ["Se", "6c", 0, 0, 0.2355], ["Se", "18h", 0.1644, 0.8356, 0.0987]], "relaxed_in": "r²SCAN+rVV10", "starting_structure": "a calculated one from the Alexandria database"}, "values": {"sites": {"Rb1": {"Vzz_1e21_V_per_m2": -5.46, "asymmetry": 0.0, "Vzz_axis": "along c", "isotope": "87Rb", "quadrupole_coupling_size_MHz": 17.6, "highest_NQR_line_MHz": 8.81}, "Rb2": {"Vzz_1e21_V_per_m2": -5.04, "asymmetry": 0.05, "Vzz_axis": "along c", "isotope": "87Rb", "quadrupole_coupling_size_MHz": 16.3, "highest_NQR_line_MHz": 8.14}, "Pa": {"Vzz_1e21_V_per_m2": null}, "Pu": {"Vzz_1e21_V_per_m2": null}, "Se1": {"Vzz_1e21_V_per_m2": null}, "Se2": {"Vzz_1e21_V_per_m2": null}}}, "ground_state": {"method": "r²SCAN+rVV10", "program": "dft", "energy_above_hull_meV_per_atom": 18, "magnetic_order": "antiferromagnetic"}, "notes_on_the_results": {"notes": ["In 10²¹ V/m², Vzz comes out as −10.1 (asymmetry 0.17) at Pa and +10.3 (asymmetry 0.93) at Pu. That isn't given as a value, since the f shell may be partly filled, and this calculation can't be relied on for which of its orbitals are filled.", "In 10²¹ V/m², Vzz comes out as −0.96 (asymmetry 0.00) at Se1 and −1.29 (asymmetry 0.33) at Se2. That isn't given as a value, since it changes much with the k-points.", "The gradients are those of the magnetic state, whose order, uneven filling of the orbitals or slight distortion can give a site a gradient or an asymmetry that the structure's symmetry forbids. Where it makes a site's atoms differ, the largest is given. Vzz runs from −10.1 to −9.0 at Pa, from +9.3 to +10.3 at Pu, from −0.96 to −0.54 at Se1 and from −1.29 to −0.87 at Se2. An NQR line leaves out the hyperfine field of that order, which would split it.", "Where the asymmetry is near 1, Vzz's sign and axis say little."]}, "run_times": {"this_property": ["r²SCAN+rVV10 single point with electric field gradients (32 atoms, 108 k-points, spin-polarised): 35 min on 16 vCPUs (Intel Xeon).", "r²SCAN+rVV10 single point with electric field gradients (32 atoms, 64 k-points, spin-polarised): 24 min on 32 vCPUs (Intel Xeon).", "r²SCAN+rVV10 single point with electric field gradients, with its SCF unconverged (32 atoms, 64 k-points, spin-polarised): 12 min on 16 vCPUs (Intel Xeon).", "Together these used 25 vCPU-hours."]}}